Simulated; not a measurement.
{"formula": "MnPtSb", "space_group": "F-43m", "property": "shifts of the vibrations at Γ with pressure", "method": {"name": "harmonic modes at Γ, from force constants by displacements in r²SCAN, in cells with 2% less and more volume, with the shape and atoms relaxed, in the same magnetic order", "program": "The DFT code, with our own scripts for the modes and their slopes", "known_error": "In our only test on a metal, Sb, the slope was nearly twice the measured one, while in 14 insulators without moments, half of 62 measured slopes, all under 10 cm⁻¹ per GPa, were met within 0.4."}, "notes": ["A Grüneisen parameter is −d ln ν/d ln V, and a slope is that times the frequency over the bulk modulus, both at zero pressure and 0 K.", "In our tests, two codes' Grüneisen parameters differed by up to 0.15 for lines above 170 cm⁻¹, and mostly by up to 0.4 for those from 90 to 150, and none under 90 was compared. For a line near 90 cm⁻¹ that pressure softens fast, they were −5.9 and −4.4.", "In our tests on 20 non-magnetic metals in r²SCAN, 1.5 times the k-points along each axis changed the highest line's Grüneisen parameter by 3% or less in 18, and by 10 and 14% in the other two.", "The k-points can move a metal's low modes far: in our tests a denser mesh raised one by half in one metal, and made a large imaginary one real in another.", "The values leave out spin–orbit coupling.", "The remaining notes are on the crystal's structure and ground state.", "r²SCAN can give a metal moments that are too large, or that the real one lacks, and can choose the wrong order.", "r²SCAN's large moments on Mn made several metals' volumes over 5% too large in our tests."], "caution": "Some of these results are doubtful; see the notes after them.", "values": {"highest_mode_slope_cm-1_per_GPa": 3.3, "highest_mode_gruneisen_parameter": 2.21, "least_gruneisen_parameter_of_modes_from_50_cm-1": 2.1, "modes": [{"frequency_cm-1": 162, "symmetry": "T2", "allowed_in": "Raman and infrared", "gruneisen_parameter": 2.1, "slope_cm-1_per_GPa": 2.9, "kinetic_energy_and_motion": "Sb 67%, Pt 25%; stretches Pt–Sb"}, {"frequency_cm-1": 177, "symmetry": "T2", "allowed_in": "Raman and infrared", "gruneisen_parameter": 2.21, "slope_cm-1_per_GPa": 3.3, "kinetic_energy_and_motion": "Mn 78%, Pt 22%"}], "bulk_modulus_GPa": 118}, "structure": {"cell": {"a": 6.213}, "sites": [["Mn", "4a", 0, 0, 0], ["Pt", "4c", 0.25, 0.25, 0.25], ["Sb", "4b", 0.5, 0.5, 0.5]], "relaxed_in": "r²SCAN", "starting_structure": "a measured one from the Crystallography Open Database"}, "ground_state": {"method": "r²SCAN", "program": "dft", "energy_above_hull_meV_per_atom": 0, "magnetic_order": "ferromagnetic"}, "notes_on_the_results": {"notes": ["If it's really a metal, free electrons largely hide the infrared lines.", "A separate calculation of its harmonic spectrum, by frozen waves, found no imaginary mode at its own wavevectors.", "The remaining notes are on the crystal's structure and ground state.", "Learned potentials relaxed some other structures of this formula and put them higher, and DFT didn't calculate them, so one may still be lower."]}, "run_times": {"this_property": ["r²SCAN relaxation in a fixed cell, 3 runs (3 atoms, 15×15×15 k-mesh, spin-polarised, 1 step): 6 to 8 s each on 16 vCPUs (AMD EPYC), summing to 21 s.", "r²SCAN finite-difference Γ-point phonons with their ground state, 3 runs (3 atoms, 15×15×15 k-mesh, spin-polarised): 98 s to 1.7 min each on 16 vCPUs (AMD EPYC), summing to 5.0 min.", "Together these used 86 vCPU-minutes."]}}